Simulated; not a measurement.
{"formula": "BeS", "space_group": "F-43m", "property": "relaxed structure and ground state", "method": {"name": "vdW-DF2", "program": "VASP 6.6.1", "in_general": "The crystal is relaxed with density functional theory in VASP, a plane-wave PAW code, using vdW-DF2, a nonlocal van der Waals functional, with spin. DFT starts from a learned potential's guess (PET-MAD or PET-OMat) where that lies near the starting structure, and from the starting structure too where the guess goes far. A few collinear magnetic orders are tried wherever a moment survives, and the relaxation keeps the starting symmetry unless such an order lowers it. All this is at 0 K, for perfectly ordered crystals, without zero-point energy, spin–orbit coupling or a Hubbard U. VASP gives the energies, forces and stresses, and our own optimiser moves the atoms and the cell, with the stress corrected for the finite cutoff."}, "values": {"volume_Å3_per_atom": 14.99, "density_g_per_cm3": 2.27, "formation_energy_eV_per_atom": -1.253, "band_gap_eV": 3.57, "least_direct_gap_eV": 5.72, "magnetic_order": "none"}, "structure": {"cell": {"a": 4.932}, "sites": [["Be", "4a", 0, 0, 0], ["S", "4c", 0.25, 0.25, 0.25]], "relaxed_in": "vdW-DF2", "starting_structure": "a measured one from the Crystallography Open Database", "before_relaxation": {"space_group": "F-43m", "cell": {"a": 4.85}, "sites": [["Be", "4a", 0, 0, 0], ["S", "4c", 0.25, 0.25, 0.25]]}}, "measured": ["Measured at an unlisted temperature: a = 4.850 Å (Wyckoff, Crystal Structures, volume 1, 1963; COD 9008836). That cell is probably in the old kX units, and so may be 0.2% too short. The relaxed volume is 5.2% larger."], "notes_on_the_results": {"notes": ["Relaxed BeS: space group F-43m, 2 atoms in the primitive cell, 14.99 Å³ per atom, 2.27 g/cm³", "Neighbours: Be has 4 S at 2.14 Å [BeS₄ tetrahedron]. S has 4 Be at 2.14 Å. The shortest Be–Be distance is 3.49 Å.", "Formation energy: −1.253 eV per atom, from hcp Be (space group P6_3/mmc) and orthorhombic S₈ (space group Fddd).", "Magnetism: no moments survive from a start with parallel spins.", "Band gap (vdW-DF2): 3.57 eV, indirect, from Γ to X. The least direct gap is 5.72 eV, at a point near k = (0.07, 0.05, 0). Here k is in the reciprocal axes of the conventional cell."]}, "run_times": {"this_calculation": ["VASP, vdW-DF2 single point, 2 runs (2 atoms): 6 s (9×9×9 k-mesh) and 10 s (5×5×5 k-mesh, spin-polarised, light settings) on 16 vCPUs (AMD EPYC).", "The learned potential PET-OMat, finite-difference Hessian to precondition DFT's relaxation (2 atoms): 11 s on 4 vCPUs (Intel Xeon).", "VASP, vdW-DF2 relaxation (2 atoms, 5×5×5 k-mesh, 3 steps): 12 s on 16 vCPUs (AMD EPYC).", "VASP, vdW-DF2 single point with band energies (2 atoms, 7×7×7 k-mesh, bands at 109 k-points): 15 s on 16 vCPUs (Intel Xeon).", "Together these used 12 vCPU-minutes."]}}